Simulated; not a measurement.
{"property": "XPS core-level shifts at a defect", "host": "wurtzite AlN", "formula": "AlN", "space_group": "P6_3mc", "defect": "Ge on a site of Al", "symbol": "Ge_Al(-1)", "charge": -1, "series": ["Core-level shifts of Ge in wurtzite AlN", "Core-level shifts of the host's atoms around a guest on a site of Al in wurtzite AlN"], "method": "Every value is calculated by DFT, and not measured, in the plane-wave PAW program VASP 6.6.1. The cell has 160 sites, on a lattice from r²SCAN in our DFT code, with one mean-value k-point, a cutoff of 410 eV, a finer grid for the density than usual and the PAW files Al_GW, Ge_d_GW and N. The start is the lowest state of this charge in an earlier search of many sites, shapes and spins, in r²SCAN and HSE06. Its relaxation is in the meta-GGA r²SCAN, as a closed shell. That state's bonds, charges and core levels are used to choose at most three atoms, within 5.5 Å of the defect. On that structure, r²SCAN, the screened hybrid HSE06 and the GGA PBEsol give each one's binding energy as the difference of two total energies (ΔSCF), without and with a whole core hole. Its electron leaves the cell, the valence electrons relax, and the atoms and the other core electrons are held. The hole has no spin, and there is no spin–orbit coupling. Such an energy holds a constant of the PAW file, so only its shift is given, from a reference in the same supercell. Our own code aligns each cell with the perfect one by its far atoms' core levels, and takes out the potential of a charged defect's images, as Kumagai and Oba's point charges (Phys. Rev. B 89, 195205) in the crystal's calculated static permittivity. Bader charges are from critic2, with the smooth valence density summed in the whole density's basins, so they can differ from all-electron ones. The warm-ups start from neutral atoms' density, which in a charged cell draws a harmless warning from VASP's mixer (BRMIX).", "definitions": "A positive shift is to a higher binding energy. It's that between two peaks of one sample, with one Fermi level, in the limit of few defects. A defect that moves the Fermi level also moves all the peaks together, which isn't counted. A charged defect's own potential is counted, with no screening by free carriers or by a nearby defect of the other sign. The initial-state part is from the Kohn–Sham core level in the ground state, and the screening part is the rest, which is negative where the electrons screen the hole better than at the reference. The final state is the one that an SCF with a closed shell reached, and there are no satellites, widths or intensities. Few atoms lie beside a dilute defect, so a shift doesn't show that its peak could be seen. A small v is a vacancy.", "lab_check": "This method missed its lab check, whose mark was a mean miss of 25%. On 36 shifts of a host's atom with one or two known bonds changed, r²SCAN's mean miss was 0.63 eV, or 56% of the measured shifts' mean size (59% in HSE06 and 52% in PBEsol). Of the 34 that were measured at 0.3 eV or more, it gave 33 the right sign and 1 almost no shift, but it gave the smaller shift of Si–H in silicon the wrong sign. All are lines of O, C, Si, Ge or As, so no metal's line was checked, and none was measured at a lone defect in a bulk crystal. They are of the same bond at a surface, at an interface or in a film, where its strain, screening and charge differ. Our shift was too large in 13 of the 14 where our defect was charged (mostly O–H), and too small in 15 of the 22 where it was neutral. On 6 shifts between two forms of a guest, mostly in heavily doped or implanted samples, r²SCAN's mean miss was 2.55 eV (89%), with every sign right. Most of that miss is from two shifts in SiO₂ between forms of opposite charge, which it made about 2.5 times too large.", "known_error": "In our tests in r²SCAN, a cell about twice as large moved 35 shifts at 16 charged defects by a mean 0.02 eV (1.5% of their mean size) and at most 0.08, and 12 shifts at 6 neutral ones by a mean 0.04 eV (6%) and at most 0.15, at a deep defect in silicon. A cutoff of 600 eV with harder PAW files for the light elements moved 20 shifts by a mean 0.01 eV (0.7%). Like atoms' core levels in the perfect cells differ by up to 0.04 eV, and mostly by under 0.01, so a shift of under 0.1 eV means little. Searching 61 defects again, with three times the random moves, found a lower state at 7 of their 183 stable charges (4%).", "notes": ["In our tests on a few gas molecules, the frozen core of this PAW file for Al put two Al 2p shifts a mean 0.15 eV (12%) off all-electron ΔSCF's in PySCF."], "lines": [{"line": "Ge 2p", "atom": "Ge1", "which": "the defect's own Ge", "neighbours_in_r²SCAN": "3 N at 2.02 Å", "Bader_charge_in_r²SCAN_e": 1.0, "against": "the line of Ge_Al(+1) in the same crystal", "shift_eV": {"r²SCAN": -2.61, "HSE06": -2.59, "PBEsol": -2.48}, "agreement_between_methods": "The three methods agree on the sign. They span 0.13 eV, or 5% of their mean size.", "parts_in_r²SCAN_eV": {"initial_state": -2.41, "screening": -0.2}, "alignment_and_images_included_in_r²SCAN_eV": -0.79, "reference_sites_in_r²SCAN": [{"neighbours": "4 N at 1.87 to 1.88 Å", "Bader_charge_e": 2.03}]}, {"line": "N 1s", "atom": "N3", "which": "the N whose bonds the defect changes most, or one of several such, which is on or near a site of its own, 2.0 Å from the nearest part of the defect", "neighbours_in_r²SCAN": "3 Al at 1.86 to 1.88 Å and 1 Ge at 2.02 Å", "Bader_charge_in_r²SCAN_e": -2.2, "against": "the line of N in the perfect crystal", "shift_eV": {"r²SCAN": -0.72, "HSE06": -0.72, "PBEsol": -0.69}, "agreement_between_methods": "The three methods agree on the sign. They span 0.03 eV, or 4% of their mean size.", "parts_in_r²SCAN_eV": {"initial_state": -0.31, "screening": -0.41}, "alignment_and_images_included_in_r²SCAN_eV": -0.37, "reference_sites_in_r²SCAN": [{"neighbours": "4 Al at 1.89 to 1.90 Å", "Bader_charge_e": -2.41}]}, {"line": "Al 2p", "atom": "Al17", "which": "the Al whose bonds the defect changes most, or one of several such, which is on or near a site of its own, 4.7 Å from the nearest part of the defect", "neighbours_in_r²SCAN": "5 N at 1.95 to 2.05 Å", "Bader_charge_in_r²SCAN_e": 2.43, "against": "the line of Al in the perfect crystal", "shift_eV": {"r²SCAN": -0.75, "HSE06": -0.77, "PBEsol": -0.73}, "agreement_between_methods": "The three methods agree on the sign. They span 0.04 eV, or 5% of their mean size.", "parts_in_r²SCAN_eV": {"initial_state": -0.63, "screening": -0.12}, "alignment_and_images_included_in_r²SCAN_eV": -0.34, "reference_sites_in_r²SCAN": [{"neighbours": "4 N at 1.89 to 1.90 Å", "Bader_charge_e": 2.41}]}], "structure_in_r²SCAN": {"shape": "One Ge lies on a 4-fold site of Al, with 3 N at 2.02 Å. Of the host's other atoms, these have drawn together: Al–N from 3.08 to 1.98 Å.", "largest_force_eV_per_Å": 0.02, "triplet_above_the_closed_shell_at_this_structure_and_k_point_eV": 2.33, "nearest_and_most_shifted_atoms": {"columns": "atom, x, y and z (Å from the defect's middle), Bader charge (e), and initial-state shift (eV; Al 2p, Ge 2p and N 1s) from its own site in the perfect crystal, or for one of the defect's own atoms from its reference", "rows": ["Ge1 0.000 0.000 0.000 +1.00 -2.41", "N2 -1.617 -0.927 -0.786 -2.20 -0.31", "N3 -0.009 1.864 -0.786 -2.20 -0.31", "N4 1.611 -0.932 -0.795 -2.21 -0.33", "N5 -0.010 0.006 2.709 -2.38 -1.92", "Al6 3.087 -0.005 -0.084 +2.41 -0.31", "Al7 1.546 -2.673 -0.088 +2.41 -0.30", "Al8 1.531 2.684 -0.080 +2.41 -0.32", "Al9 -1.557 -2.671 -0.084 +2.41 -0.30", "Al10 -1.547 2.685 -0.078 +2.41 -0.32", "Al11 -3.100 -0.004 -0.083 +2.41 -0.31", "Al12 1.558 -0.900 2.541 +2.41 -0.66", "Al13 -1.577 -0.902 2.546 +2.41 -0.67", "Al14 -0.008 1.817 2.549 +2.41 -0.68", "Al15 -1.561 -0.896 -2.643 +2.41 -0.49", "Al16 1.551 -0.899 -2.649 +2.41 -0.49", "Al17 -0.008 0.003 4.692 +2.43 -0.63", "N18 1.663 -0.963 4.443 -2.41 -0.96", "N19 -1.680 -0.963 4.446 -2.41 -0.96", "N20 -0.008 1.937 4.449 -2.41 -0.96"]}, "references": {"Ge_Al(+1)": "One Ge lies on a 4-fold site of Al, with 4 N at 1.87 to 1.88 Å."}, "primitive_cell_Å": ["3.1071 0.0000 0.0000", "-1.5536 2.6908 0.0000", "0.0000 0.0000 4.9789"], "supercell_matrix": [[-4, 0, 0], [1, -2, 2], [2, 5, 0]], "nearest_image_Å": 12.4}, "run_times": ["r²SCAN relaxation in VASP, with core levels and a triplet's single point, 2 runs (160 atoms): 377 to 1,122 s each on 16 vCPUs (AMD EPYC).", "r²SCAN relaxation of the perfect cell in VASP, with core levels (160 atoms): 212 s on 16 vCPUs (AMD EPYC).", "r²SCAN single point in VASP, and its Bader charges in critic2, 3 runs (160 atoms): 374 to 1,027 s each on 16 vCPUs (AMD EPYC, Intel Xeon).", "r²SCAN single points without a core hole and with each, in VASP, from a semilocal warm-up, 4 runs (160 atoms): 349 to 665 s each on 16 vCPUs (AMD EPYC, Intel Xeon).", "HSE06 single point without a core hole, in VASP, from a semilocal warm-up, 3 runs (160 atoms): 585 to 840 s each on 16 vCPUs (AMD EPYC, Intel Xeon).", "HSE06 single point with a core hole, in VASP, from a semilocal warm-up, 6 runs (160 atoms): 332 to 907 s each on 16 vCPUs (AMD EPYC, Intel Xeon).", "PBEsol single points without a core hole and with each, in VASP, from a semilocal warm-up, 4 runs (160 atoms): 110 to 202 s each on 16 vCPUs (AMD EPYC, Intel Xeon).", "PBEsol single point without a core hole, in VASP, from a semilocal warm-up (160 atoms): 184 s on 16 vCPUs (AMD EPYC)."]}